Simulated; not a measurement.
{"formula": "Tl3PbI5", "space_group": "P2_12_12_1", "property": "relaxed structure and formation energy", "method": {"name": "r²SCAN+rVV10", "program": "dft"}, "notes": ["A learned potential took the relaxation's first steps, and DFT finished it. No distortion of lower symmetry was looked for, except any that an order of spins or orbitals brings, so the crystal may be unstable against one.", "The values with spin–orbit coupling rest on a further run, with no atom moved. All the others leave it out. In our tests on four compounds of Pb, formation energies lay 0.12 eV per atom below measured enthalpies on average without the coupling, and 0.03 below with it.", "The hull is built from a list of measured and predicted phases of these elements, in the same method. Most of those were relaxed by a learned potential and then loosely by DFT, which in a few left the potential's cell as it was.", "Without spin–orbit coupling, which lowers free atoms of Tl, Pb, Bi and Po, the cohesive energy is too high.", "A label such as Tl1 counts that element's sites, in the structure's order.", "The formation energy is relative to hcp Tl, fcc Pb and solid I₂.", "Our list of phases has no other structure of this formula, so none was compared.", "Without spin–orbit coupling, the gap in r²SCAN+rVV10 of a halide of Tl or Pb is typically about 10% too narrow.", "With spin–orbit coupling a gap in r²SCAN+rVV10 is usually too narrow, so it needn't be nearer the real one than the gap without."], "caution": "Some of these results are doubtful; see the notes after them.", "structure": {"cell": {"a": 8.891, "b": 9.638, "c": 16.125}, "sites": [["Tl", "4a", 0.059, 0.0944, 0.2877], ["Tl", "4a", 0.075, 0.1711, 0.9747], ["Tl", "4a", 0.2182, 0.7026, 0.0554], ["Pb", "4a", 0.0733, 0.5446, 0.7947], ["I", "4a", 0.0862, 0.9979, 0.5235], ["I", "4a", 0.083, 0.8537, 0.8669], ["I", "4a", 0.0955, 0.4432, 0.3912], ["I", "4a", 0.2337, 0.2118, 0.7766], ["I", "4a", 0.2284, 0.3445, 0.1472]], "relaxed_in": "r²SCAN+rVV10", "before_relaxation": {"source": "a calculated one from the Materials Project", "space_group": "P2_12_12_1", "cell": {"a": 9.123, "b": 9.833, "c": 16.59}, "sites": [["Tl", "4a", 0.062, 0.0906, 0.2831], ["Tl", "4a", 0.079, 0.1681, 0.9741], ["Tl", "4a", 0.224, 0.7035, 0.0532], ["Pb", "4a", 0.0787, 0.5488, 0.7946], ["I", "4a", 0.0797, 0.9965, 0.5275], ["I", "4a", 0.085, 0.8552, 0.8643], ["I", "4a", 0.0974, 0.4408, 0.3903], ["I", "4a", 0.2277, 0.2149, 0.7763], ["I", "4a", 0.2278, 0.3493, 0.1471]]}}, "values": {"formation_energy_eV_per_atom": -0.732, "energy_above_hull_meV_per_atom": 4, "cohesive_energy_eV_per_atom": 2.67, "band_gap_eV": 2.8, "gap_is_direct": false, "least_direct_gap_eV": 2.87, "density_g_per_cm3": 6.99, "volume_Å3_per_atom": 38.38, "magnetic_order": "none", "formation_energy_with_spin_orbit_eV_per_atom": -0.645, "band_gap_with_spin_orbit_eV": 2.17, "least_direct_gap_with_spin_orbit_eV": 2.19, "dimensions_of_bonding": 3, "is_polar": false, "nearest_neighbours_Å": {"Pb–I": 3.15, "Tl–I": 3.41}, "neighbours": {"Tl1": "8 I at 3.47 to 3.92 Å and 1 Tl at 3.68 Å", "Tl2": "7 I at 3.43 to 3.66 Å", "Tl3": "8 I at 3.41 to 3.76 Å and 1 Tl at 3.68 Å", "Pb": "7 I at 3.15 to 3.52 Å", "I1, I3 and I5": "1 Pb at 3.15 to 3.33 Å and 5 Tl at 3.41 to 3.92 Å", "I2 and I4": "2 Pb at 3.20 to 3.52 Å and 4 Tl at 3.47 to 3.69 Å"}, "lowest_mixture_of_other_formulas": [{"formula": "Tl4PbI6", "space_group": "Pbam", "share_of_atoms": 0.815, "formation_energy_eV_per_atom": -0.736, "structure_is_from": "the Materials Project"}, {"formula": "TlPbI3", "space_group": "Cmcm", "share_of_atoms": 0.185, "formation_energy_eV_per_atom": -0.735, "structure_is_from": "the Materials Project"}], "energy_above_that_mixture_meV_per_atom": 4}, "notes_on_the_results": {"notes": ["Through its 8 I, Tl1 shares faces with 5 Tl and 2 Pb, edges with 3 Tl and 1 Pb, and corners with 7 Tl and 3 Pb. Through its 7 I, Tl2 shares faces with 3 Tl and 1 Pb, edges with 5 Tl and 1 Pb, and corners with 7 Tl and 4 Pb. Through its 8 I, Tl3 shares faces with 6 Tl and 3 Pb, edges with 2 Tl, and corners with 6 Tl and 2 Pb. Through its 7 I, Pb shares faces with 6 Tl, edges with 2 Tl and 2 Pb, and corners with 9 Tl.", "The relaxed crystal is itself among the listed phases, one from the Materials Project, and the Materials Project or the COD lists a sample in its space group.", "No moments survive from a start with parallel spins.", "The band gap is indirect, from a point near k = (0.2, 0.37, 0) to Γ. At their nearest, the two edges' k-points lie 0.28 Å⁻¹ apart. The least direct gap lies at Γ. Here k is in the reciprocal axes of the conventional cell.", "Its band edges weren't searched for again with spin–orbit coupling, so its gap with that may be too wide."], "on_the_method": {"known_error": "On compounds with a large volume per atom in our tests, it missed measured formation enthalpies by 0.06 eV per atom and volumes by 1.7% on average. Its competing phases and elements may have used any of our builds. Put on one zero, their energies agreed within 0.13 meV per atom in nine of ten, but about one magnetic run in fifty ended in another state."}}, "run_times": {"relaxation_and_ground_state": ["The learned potential PET-MAD, first guess at the structure, which DFT may not use (36 atoms): 17 s on 4 vCPUs (AMD EPYC).", "r²SCAN+rVV10 single point (36 atoms, 8 k-points, spin-polarised): 21 s on 16 vCPUs (AMD EPYC).", "r²SCAN+rVV10 single point (36 atoms, 8 k-points): 32 s on 4 vCPUs (AMD EPYC).", "r²SCAN+rVV10 relaxation, 2 runs (36 atoms): 30 s (36 k-points, 2 steps) and 38 s (8 k-points, 7 steps) on 16 vCPUs (AMD EPYC).", "r²SCAN+rVV10 single point with band energies, 3 runs (36 atoms, 8 k-points): from 19 s (bands at 10 k-points) to 49 s (bands at 29 k-points) on 16 vCPUs (AMD EPYC), summing to 1.7 min.", "r²SCAN+rVV10+SOC single point with band energies (36 atoms, 8 k-points, bands at 14 k-points): 1.9 min on 16 vCPUs (AMD EPYC).", "Together these used 85 vCPU-minutes."]}}